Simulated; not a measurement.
{"formula": "SrBi2F8", "space_group": "C2/m", "property": "Seebeck coefficient against doping and temperature", "of": {"carriers": "electrons"}, "method": {"name": "Boltzmann equation at a constant relaxation time, on r²SCAN's bands with spin–orbit coupling", "program": "The DFT code and BoltzTraP2 26.3.1", "known_error": "In our only tests with gaps over 1 eV in r²SCAN, on three oxides and TiCoSb, whose gaps reach 2.2 eV, it fell short of all 14 measured coefficients, typically by a third."}, "notes": ["BoltzTraP2 interpolated the bands from 237 k-points that symmetry leaves distinct, and misses further points near the edges by about 1 meV.", "Each mass is that of one parabolic band with as many electrons and the same conductivity or Seebeck coefficient.", "The values without an axis are for grains of all orientations side by side. In so low a symmetry the axes are the conductivity's principal ones, which are found anew at each doping and temperature.", "While one sign of carrier conducts, the coefficient depends on how the relaxation time changes with energy, and not on its length. The second set of values has scattering in proportion to the density of states, which in doped crystals missed measurements by more, nearly always falling short, and sometimes had the wrong sign.", "Doping only moves the Fermi level in the static crystal's bands, which is crude at 10²¹ per cm³. Phonon drag and polarons are left out, and whether the crystal can be so doped or so heated isn't calculated.", "The remaining notes are on the crystal's structure and ground state.", "Without spin–orbit coupling, the gap in r²SCAN of a compound of Pb, Bi or Po can be far wider than the real one, as it is in PbTe and Bi₂Te₃.", "With spin–orbit coupling a gap in r²SCAN is usually too narrow, so it needn't be nearer the real one than the gap without."], "caution": "Some of these results are doubtful; see the notes after them.", "structure": {"cell": {"a": 7.116, "b": 10.531, "c": 4.311, "beta": 102.77}, "sites": [["Sr", "2a", 0, 0, 0], ["Bi", "4h", 0, 0.3212, 0.5], ["F", "4g", 0, 0.2397, 0], ["F", "4i", 0.3652, 0, 0.1878], ["F", "8j", 0.1853, 0.134, 0.5737]], "relaxed_in": "r²SCAN", "starting_structure": "a calculated one, made by putting other elements into a structure from the Materials Project or the Crystallography Open Database and relaxing it with the learned potential PET-OMat"}, "values": {"net_doping_per_cm3": [1e+18, 1e+19, 1e+20, 1e+21], "seebeck_coefficient_microvolt_per_K": {"300 K": [-728, -530, -332, -140], "600 K": [-784, -585, -387, -188], "900 K": [-808, -609, -411, -210]}, "seebeck_coefficient_with_scattering_by_density_of_states_microvolt_per_K": {"300 K": [-699, -501, -307, -142], "600 K": [-797, -598, -401, -210], "900 K": [-827, -628, -430, -231]}, "seebeck_coefficient_by_axis_microvolt_per_K": {"best conducting": {"300 K": [-750, -552, -354, -164], "600 K": [-802, -604, -405, -204], "900 K": [-819, -621, -422, -220]}, "second": {"300 K": [-691, -493, -294, -87], "600 K": [-729, -531, -332, -127], "900 K": [-760, -562, -363, -163]}, "third": {"300 K": [-744, -545, -347, -151], "600 K": [-791, -592, -394, -194], "900 K": [-816, -618, -419, -219]}}, "conductivity_over_relaxation_time_1e18_per_ohm_m_s": {"300 K": [0.0066, 0.066, 0.66, 5.9], "600 K": [0.0054, 0.054, 0.54, 5.1], "900 K": [0.0048, 0.048, 0.48, 4.6]}, "conductivity_over_relaxation_time_by_axis_1e18_per_ohm_m_s": {"best conducting": {"300 K": [0.011, 0.11, 1.1, 11], "600 K": [0.011, 0.11, 1.1, 11], "900 K": [0.011, 0.11, 1.1, 10]}, "second": {"300 K": [0.0071, 0.071, 0.69, 5.2], "600 K": [0.004, 0.04, 0.39, 3.1], "900 K": [0.0027, 0.027, 0.27, 2.3]}, "third": {"300 K": [0.0014, 0.014, 0.14, 1.3], "600 K": [0.0012, 0.012, 0.12, 1.2], "900 K": [0.0011, 0.011, 0.11, 1.1]}}, "fermi_level_above_the_conduction_band_bottom_eV": {"300 K": [-0.16, -0.1, -0.04, 0.03], "600 K": [-0.37, -0.25, -0.13, 0.0], "900 K": [-0.59, -0.41, -0.23, -0.04]}, "conductivity_mass_in_electron_masses": {"300 K": [4.2, 4.3, 4.3, 4.8], "600 K": [5.2, 5.2, 5.3, 5.6], "900 K": [5.9, 5.9, 5.9, 6.2]}, "seebeck_mass_in_electron_masses": {"300 K": [6.2, 6.2, 6.1, 5.6], "600 K": [4.7, 4.7, 4.7, 4.3], "900 K": [3.8, 3.8, 3.8, 3.5]}, "highest_power_factor_over_relaxation_time_1e10_W_per_m_K2_s": {"300 K": 12, "600 K": 18, "900 K": 20}, "doping_at_that_power_factor_per_cm3": {"300 K": 6e+20, "600 K": 1e+21, "900 K": 1e+21}, "seebeck_coefficient_at_that_power_factor_microvolt_per_K": {"300 K": -178, "600 K": -188, "900 K": -210}, "gap_of_these_bands_eV": 4.25}, "ground_state": {"method": "r²SCAN", "program": "dft", "energy_above_hull_meV_per_atom": 29, "magnetic_order": "none"}, "notes_on_the_results": {"notes": ["The bands have a gap of 4.25 eV, against a gap of 4.96 eV without spin–orbit coupling.", "Within 0.3 eV of their bottom, the conduction bands have minima at the zone-boundary point k = (0, 0, 0.5) (one valley). Here k is in the reciprocal axes of the conventional cell. Valleys with a barrier of under 15 meV between them count as one.", "The highest power factor is sought among the dopings of 10¹⁷ to 10²¹ per cm³ that give the coefficient the carriers' own sign, and leave the Fermi level within 0.5 eV of the gap. At 600 and 900 K it is still rising at one of those limits."]}, "run_times": {"this_property": ["r²SCAN+SOC single point with band energies, 2 runs (11 atoms, 72 k-points): 12 s (bands at 88 k-points) and 44 s (bands at 181 k-points) on 16 vCPUs (Intel Xeon).", "BoltzTraP2, band interpolation and Boltzmann transport (11 atoms, 4 bands, 237 irreducible k-points): 4 s on 4 vCPUs (Intel Xeon).", "BoltzTraP2, band interpolation and search for valleys (11 atoms, 4 bands, 237 irreducible k-points): 2 s on 4 vCPUs (Intel Xeon).", "Together these used 15 vCPU-minutes."]}}